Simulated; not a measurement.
{"formula": "EuMn(CO3)2", "space_group": "R-3", "property": "relaxed structure and formation energy", "method": {"name": "r²SCAN+U (U = 1.7 eV on Mn)", "program": "dft", "known_error": "On oxides and halides with a U in our tests, it missed measured formation enthalpies by 0.03 eV per atom and volumes by 1% on average. Its competing phases and elements may have used any of our builds. Put on one zero, their energies agreed within 0.13 meV per atom in nine of ten, but about one magnetic run in fifty ended in another state."}, "notes": ["A learned potential took the relaxation's first steps, and DFT finished it. No distortion of lower symmetry was looked for, except any that an order of spins or orbitals brings, so the crystal may be unstable against one.", "The hull is built from a list of measured and predicted phases of these elements, in the same method. Most of those were relaxed by a learned potential and then loosely by DFT, which in a few left the potential's cell as it was.", "The energies of the metals with a U, and of O₂, F₂ and Cl₂, each have a shift that is fitted to measured formation enthalpies.", "Our list of phases has no other structure of this formula, so none was compared.", "r²SCAN can make the volume of a compound of divalent Eu 5% too small.", "r²SCAN+U can choose the wrong magnetic order, or give one to a crystal that really has none."], "caution": "Some of these results are doubtful; see the notes after them.", "structure": {"cell": {"a": 4.988, "c": 16.859}, "sites": [["Eu", "3a", 0, 0, 0], ["Mn", "3b", 0, 0, 0.5], ["C", "6c", 0, 0, 0.2424], ["O", "18f", 0.044, 0.2772, 0.2437]], "relaxed_in": "r²SCAN+U (U = 1.7 eV on Mn)", "before_relaxation": {"source": "a calculated one from the Open Quantum Materials Database", "space_group": "R-3", "cell": {"a": 4.94, "c": 16.015}, "sites": [["Eu", "3a", 0, 0, 0], ["Mn", "3b", 0, 0, 0.5], ["C", "6c", 0, 0, 0.2437], ["O", "18f", 0.0319, 0.2763, 0.2449]]}}, "values": {"formation_energy_eV_per_atom": -2.146, "energy_above_hull_meV_per_atom": 22, "band_gap_eV": 1.06, "gap_is_direct": false, "least_direct_gap_eV": 1.08, "density_g_per_cm3": 4.48, "volume_Å3_per_atom": 12.11, "magnetic_order": "ferrimagnetic", "kind_of_order_is_decided_in_this_method": false, "net_moment_μB_per_formula_unit": 2.0, "dimensions_of_bonding": 3, "is_polar": false, "nearest_neighbours_Å": {"C–O": 1.29, "Mn–O": 2.18, "Eu–O": 2.54}, "neighbours": {"Eu": "6 O at 2.54 Å [EuO₆ octahedron; 6 more O at 3.34 Å]", "Mn": "6 O at 2.18 Å [MnO₆ octahedron]", "C": "3 O at 1.29 Å", "O": "1 C at 1.29 Å, 1 Mn at 2.18 Å (C–O–Mn 129°) and 1 Eu at 2.54 Å"}, "lowest_mixture_of_other_formulas": [{"formula": "EuCO3", "space_group": "Pnma", "share_of_atoms": 0.5, "formation_energy_eV_per_atom": -2.481, "structure_is_from": "the Materials Project"}, {"formula": "MnCO3", "space_group": "R-3c", "share_of_atoms": 0.5, "formation_energy_eV_per_atom": -1.855, "structure_is_from": "the Materials Project"}], "energy_above_that_mixture_meV_per_atom": 22}, "notes_on_the_results": {"notes": ["Through its 6 O, Eu shares corners with 6 Mn and 6 C. Through its 6 O, Mn shares corners with 6 Eu and 6 C. Through its 3 O, C shares corners with 3 Eu and 3 Mn.", "The formation energy is relative to distorted bcc Eu (antiferromagnetic in r²SCAN), Mn's fitted energy, graphite and O₂'s fitted energy.", "The relaxed crystal is itself among the listed phases, one from OQMD.", "The magnetic order is undecided, since the lowest states are too close to rank with confidence.", "Occupations of the d shells' natural orbitals, out of 1 for each spin, with U = 1.7 eV on Mn: Mn, majority 1.00 × 3, 0.99 × 2 and minority 0.08 × 2, 0.02 × 3.", "The band gap is indirect, from the zone-boundary point k = (0, 0.5, 1) to the zone-boundary point k = (0, 0, 1.5). Both edges of the gap belong to the majority spin. The least direct gap within one spin lies at the zone-boundary point k = (0, 0, 1.5). r²SCAN puts europium's filled 4f states too high, so the real gap may be much wider than r²SCAN's. Here k is in the reciprocal axes of the conventional cell."]}, "run_times": {"relaxation_and_ground_state": ["The learned potential PET-OMat, first guess at the structure, which DFT may not use (10 atoms): 9 s on 4 vCPUs (Intel Xeon).", "r²SCAN+U single point, 5 runs (10 atoms, spin-polarised): from 8 s (81 k-points) to 16 s (320 k-points) on 4 vCPUs (AMD EPYC), summing to 56 s.", "r²SCAN+U single point, 7 runs (spin-polarised): from 8 s (10 atoms, 400 k-points) to 28 s (20 atoms, 200 k-points) on 16 vCPUs (AMD EPYC), summing to 89 s.", "r²SCAN+U relaxation (10 atoms, 196 k-points, spin-polarised, 7 steps): 13 s on 16 vCPUs (AMD EPYC).", "r²SCAN+U single point with band energies, 3 runs (10 atoms, 400 k-points, spin-polarised): from 7 s (bands at 7 k-points) to 10 s (bands at 33 k-points) on 16 vCPUs (AMD EPYC), summing to 27 s.", "Together these used 39 vCPU-minutes."]}}